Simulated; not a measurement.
{"formula": "TiTaRh2", "space_group": "P4/mmm", "property": "Bader charges", "method": {"name": "r²SCAN, with Bader's analysis of the density", "program": "our DFT code", "known_error": "In our tests on over 100 crystals, our DFT code's and VASP's mean charges of an element differed by 0.01 e in the median, and by about 0.3 e at most, in perchlorates, where our DFT code's match a calculation with all the electrons."}, "notes": ["A Bader charge is not an oxidation state: in a salt it's usually smaller, and in an alloy it also counts how the atoms share the space.", "Our own script averages the atoms' charges, and gives any maximum of the density on a bond between two like atoms of a non-metal or metalloid to those atoms.", "Electrons between the atoms, as in an electride, count as an atom's unless the density has a maximum there.", "The values leave out spin–orbit coupling."], "caution": "The crystal's structure or ground state is in some doubt; see the notes after the results.", "values": {"mean_charges_e": {"Ti": 1.38, "Ta": 1.11, "Rh": -1.25}, "mean_basin_volumes_Å3": {"Ti": 9.6, "Ta": 14.2, "Rh": 18.5}}, "structure": {"cell": {"a": 4.086, "c": 3.647}, "sites": [["Ti", "1a", 0, 0, 0], ["Ta", "1c", 0.5, 0.5, 0], ["Rh", "2e", 0, 0.5, 0.5]], "relaxed_in": "r²SCAN", "starting_structure": "a calculated one from the Alexandria database"}, "ground_state": {"method": "r²SCAN", "program": "our DFT code", "energy_above_hull_meV_per_atom": 78, "magnetic_order": "antiferromagnetic"}, "notes_on_the_results": {"notes": ["The remaining notes are on the crystal's structure and ground state.", "Another structure of this formula, one from Alexandria in space group P4/mmm too but with its atoms arranged differently, lies 64 meV per atom below the crystal.", "DFT often gives a metal weak moments that the real one lacks, so this one's may not be real."]}, "run_times": {"this_property": ["Our DFT code, r²SCAN single point with Bader charges (8 atoms, 1,728 k-points, spin-polarised): 76 s on 16 vCPUs (Intel Xeon)."]}}